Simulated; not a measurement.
{"formula": "MgSiO3", "space_group": "R-3", "property": "relaxed structure and ground state", "method": {"name": "revPBE", "program": "dft", "in_general": "The crystal is relaxed with density functional theory in a plane-wave PAW code, using revPBE, a GGA functional, with spin. DFT starts from a learned potential's guess (PET-MAD or PET-OMat) where that lies near the starting structure, and from the starting structure too where the guess goes far. A few collinear magnetic orders are tried wherever a moment survives, and the relaxation keeps the starting symmetry unless such an order lowers it. All this is at 0 K, for perfectly ordered crystals, without zero-point energy, spin–orbit coupling, a Hubbard U or long-range dispersion forces."}, "structure": {"cell": {"a": 4.81, "c": 13.835}, "sites": [["Mg", "6c", 0, 0, 0.1387], ["Si", "6c", 0, 0, 0.3416], ["O", "18f", 0.0111, 0.3819, 0.9267]], "relaxed_in": "revPBE", "starting_structure": "a calculated one from the Materials Project", "before_relaxation": {"space_group": "R-3", "cell": {"a": 4.787, "c": 13.729}, "sites": [["Mg", "6c", 0, 0, 0.1396], ["Si", "6c", 0, 0, 0.3421], ["O", "18f", 0.0114, 0.3815, 0.9265]]}}, "values": {"volume_Å3_per_atom": 9.24, "density_g_per_cm3": 3.61, "formation_energy_eV_per_atom": -2.507, "band_gap_eV": 5.67, "least_direct_gap_eV": 5.81, "magnetic_order": "none"}, "notes_on_the_results": {"notes": ["Relaxed MgSiO₃: space group R-3, 10 atoms in the primitive cell, 9.24 Å³ per atom, 3.61 g/cm³", "Neighbours: Mg has 6 O (3 at 2.02 and 3 at 2.23 Å) [MgO₆ octahedron, uneven bonds, angles 69 to 102°]. Si has 6 O (3 at 1.79 and 3 at 1.85 Å) [SiO₆ octahedron, angles 80 to 97°]. O has 2 Si at 1.79 and 1.85 Å and 2 Mg at 2.02 and 2.23 Å. The shortest Si–Si distance is 2.79 Å, Mg–Si 2.81 Å and Mg–Mg 2.88 Å.", "Formation energy: −2.507 eV per atom, from hcp Mg (space group P6_3/mmc), Si (space group Fd-3m) and O₂ molecules.", "Magnetism: no moments survive from a start with parallel spins.", "Band gap (revPBE): 5.67 eV, indirect, from a point near k = (0.12, 0.16, 0.06) to Γ. The least direct gap is 5.81 eV, at Γ. Here k is in the reciprocal axes of the conventional cell."]}, "run_times": {"this_calculation": ["revPBE single point, 2 runs (10 atoms): 5 s (100 k-points, spin-polarised) and 5 s (432 k-points) on 4 vCPUs (Intel Xeon).", "revPBE relaxation (10 atoms, 100 k-points, 9 steps): 14 s on 4 vCPUs (Intel Xeon).", "revPBE single point with band energies, 3 runs (10 atoms, 100 k-points): from 2 s (bands at 19 k-points) to 11 s (bands at 139 k-points) on 4 vCPUs, summing to 16 s.", "Together these used 2.7 vCPU-minutes."]}}